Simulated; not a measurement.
{"formula": "MnAlSi", "space_group": "I4mm", "property": "lattice thermal conductivity", "of": {"temperature_K": 600}, "method": {"name": "the phonons' Boltzmann equation with three-phonon, four-phonon and isotope scattering, and wave-like tunnelling between branches, on forces from r²SCAN", "program": "The DFT code, phono3py 4.13 and FourPhonon 1.3, with our own scripts for the force constants", "known_error": "In our test of r²SCAN near 300 K on 44 crystals that are bonded in three dimensions, it lay typically 13% above single crystals' measured values and 50% above polycrystals', and one in ten was off by a factor of 2."}, "notes": ["The crystal is taken as perfectly ordered, and any mixing of its elements on one kind of site, as in a solid solution, would usually lower the conductivity, and greatly if their masses differ widely.", "The conductivity is a mean over directions, for the perfect lattice as it is at 0 K, whether or not that survives to this temperature.", "The force constants were fitted to the forces in 114 randomly displaced supercells, with Born charges found by perturbation theory with r²SCAN.", "The strongest bonds set the cubic forces' share, which says little of a loosely held atom.", "The carriers' medians are weighted by the heat that each mode carries, and that of the free path needn't be the product of the other two. These medians follow whichever modes still carry the heat, so more scattering can raise them.", "Branches are counted from the lowest at each wavevector.", "The phonons' mesh has 6,174 wavevectors, and a listed mode's share of the heat is that of all its equivalent wavevectors together. The modes nearest Γ also stand for the longer waves that the mesh misses, so their shares, and those of the lowest frequencies, depend on the mesh.", "Tunnelling between branches is in the conductivity, and is left out of the shares of the heat and of the medians.", "The grains' walls are taken to scatter every phonon. The values by axis within one grain have the bulk crystal's tunnelling.", "Wavevectors q are in the reciprocal axes of the conventional cell.", "The remaining notes are on the crystal's structure and ground state.", "In an intermetallic compound, boride, carbide or silicide of a transition metal, the gap in r²SCAN can be too wide as well as too narrow."], "values": {"conductivity_W_per_m_K": 16, "conductivity_by_axis_W_per_m_K": {"a": 17, "b": 17, "c": 15}, "isotopically_pure_conductivity_W_per_m_K": 17, "conductivity_in_100_nm_grains_W_per_m_K": 13, "conductivity_by_axis_within_one_100_nm_grain_W_per_m_K": {"a": 14, "b": 14, "c": 13}, "frequency_below_which_heat_is_carried_in_100_nm_grains_cm-1": {"50%": 216, "90%": 353}, "percent_of_heat_by_the_lowest_three_branches_in_100_nm_grains": 69, "lattice_thermal_diffusivity_mm2_per_s": 5.0, "isochoric_heat_capacity_MJ_per_m3_K": 3.31, "heat_carriers": {"median_free_path_nm": 12, "median_speed_km_per_s": 4.5, "median_lifetime_ps": 2.9, "percent_of_heat_capacity_that_carries_half_the_heat": 4.8}, "frequency_below_which_heat_is_carried_cm-1": {"50%": 194, "90%": 339}, "percent_of_heat_by_frequency_cm-1": {"0 to 50": 10, "50 to 100": 11, "100 to 150": 14, "150 to 200": 17, "200 to 250": 16, "250 to 300": 14, "300 to 350": 10, "350 to 400": 4, "over 400": 4}, "percent_of_heat_by_branch": {"1": 22, "2": 22, "3": 29, "4": 10, "5": 4, "6": 4, "7 to 9": 9}, "modes_that_carry_the_most_heat": [{"branch": 3, "at": "q = (1/21, 0, 0)", "equivalent_wavevectors": 4, "frequency_cm-1": 43, "speed_km_per_s": 8.1, "lifetime_ps": 56, "percent_of_heat": 3.0}, {"branch": 1, "at": "q = (1/21, 1/21, 0)", "equivalent_wavevectors": 4, "frequency_cm-1": 35, "speed_km_per_s": 4.7, "lifetime_ps": 93, "percent_of_heat": 1.5}, {"branch": 3, "at": "q = (1/21, 0, 1/7)", "equivalent_wavevectors": 8, "frequency_cm-1": 73, "speed_km_per_s": 8.9, "lifetime_ps": 9.2, "percent_of_heat": 1.1}, {"branch": 2, "at": "q = (1/21, 0, 0)", "equivalent_wavevectors": 4, "frequency_cm-1": 34, "speed_km_per_s": 6.3, "lifetime_ps": 31, "percent_of_heat": 1.0}, {"branch": 1, "at": "q = (1/21, 0, 1/7)", "equivalent_wavevectors": 8, "frequency_cm-1": 36, "speed_km_per_s": 4.5, "lifetime_ps": 25, "percent_of_heat": 0.8}, {"branch": 2, "at": "q = (1/21, 1/21, 1/7)", "equivalent_wavevectors": 8, "frequency_cm-1": 52, "speed_km_per_s": 5.5, "lifetime_ps": 18, "percent_of_heat": 0.8}, {"branch": 3, "at": "q = (1/21, 1/21, 1/7)", "equivalent_wavevectors": 8, "frequency_cm-1": 88, "speed_km_per_s": 8.9, "lifetime_ps": 6.3, "percent_of_heat": 0.7}, {"branch": 2, "at": "q = (1/21, 0, 1/7)", "equivalent_wavevectors": 8, "frequency_cm-1": 49, "speed_km_per_s": 6.0, "lifetime_ps": 12, "percent_of_heat": 0.7}], "heat_capacity_weighted_anharmonic_linewidth_percent_of_frequency": 1.1, "cubic_forces_at_classical_thermal_displacements_percent_of_harmonic": 16, "four_phonon_percent_of_heat_carrying_phonons_scattering": 11, "tunnelling_percent_of_conductivity": 1}, "structure": {"cell": {"a": 2.998, "c": 7.925}, "sites": [["Mn", "2a", 0, 0, 0], ["Al", "2a", 0, 0, 0.3272], ["Si", "2a", 0, 0, 0.6419]], "relaxed_in": "r²SCAN", "starting_structure": "a calculated one from the Alexandria database"}, "ground_state": {"method": "r²SCAN", "program": "dft", "energy_above_hull_meV_per_atom": 30, "magnetic_order": "none"}, "notes_on_the_results": {"notes": ["The conductivity would be 14% higher without four-phonon scattering, and 2% lower in the relaxation-time approximation.", "Our own correction for the longest sound waves, which phono3py's mesh samples poorly, gives 5% of the conductivity.", "By the fitted force constants, the lowest optical mode at Γ is 314 cm⁻¹, moving the atoms mostly perpendicular to c, with 46% of its kinetic energy on Mn and 45% on Al; and the lowest mode of the waves that double the cell, at q = (1/2, 0, 1/2), is 202 cm⁻¹, with 46% of its kinetic energy on Mn, 28% on Al and 26% on Si.", "A separate calculation of its harmonic spectrum, by frozen waves, found no imaginary mode at its own wavevectors.", "The remaining notes are on the crystal's structure and ground state.", "The crystal lies 30 meV per atom above another structure of this formula, one from our own calculations in space group P4/nmm."]}, "run_times": {"this_property": ["Drawing of randomly displaced supercells: 2 s on 4 vCPUs (Intel Xeon).", "r²SCAN single point, 118 runs: from 6 s (18 atoms, 24 k-points) to 83 s (30 atoms, 40 k-points) on 4 vCPUs, summing to 27 min.", "r²SCAN DFPT permittivity and Born charges with their ground state (3 atoms, 800 k-points, further k-points of its own for the field's response): 9 s on 4 vCPUs (AMD EPYC).", "phono3py and FourPhonon, phonon Boltzmann transport with three-phonon scattering and randomly sampled four-phonon processes, after a fit of force constants to given forces (3 atoms, 6,174 three-phonon q-points): 4.0 min on 16 vCPUs (AMD EPYC).", "Together these used 2.9 vCPU-hours."]}}